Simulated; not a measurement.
{"material": "amorphous Nb₃₈Ti₂₈W₁₈Zr₁₆ oxide", "nominal_atomic_percent": {"Nb": 11.28, "O": 70.33, "Ti": 8.31, "W": 5.34, "Zr": 4.75}, "how_its_cells_were_made": "The learned potential PET-MAD-S 1.6 cooled 6 melts of about 100 atoms (starting temperature 3400 to 4000 K) at 76 to 88 K/ps, with its pressure corrected to DFT's, to 45% of their starting temperature, and then to 300 K in a few ps. VASP, in r²SCAN+rVV10 without spin, then relaxed each glass's atoms and volume at 0 K. Springs kept the hot anions from pairing. So fast a quench leaves more disorder than a real glass has, and the composition may really crystallise or unmix.", "cell": "Number 6 of 6. One cell's values scatter about the glass's.", "atoms_in_the_cell": {"Nb": 12, "O": 71, "Ti": 9, "W": 5, "Zr": 4}, "structure": {"method": "A learned potential's quench, last relaxed in r²SCAN+rVV10 by our DFT code.", "cubic_cell_side_angstrom": 11.594, "positions_angstrom": {"Nb": [[9.83, 2.99, 3.54], [11.34, 8.71, 3.68], [2.66, 7.32, 4.06], [2.95, 1.03, 5.85], [6.46, 1.7, 4.67], [3.44, 0.59, 9.35], [4.94, 10.12, 3.96], [7.36, 4.77, 4.7], [11.41, 8.28, 6.78], [4.23, 10.4, 0.34], [5.73, 5.23, 9.3], [11.41, 1.92, 6.24]], "O": [[9.32, 5.1, 0.24], [1.93, 2.61, 6.28], [3.41, 10.26, 9.62], [10.06, 11.37, 0.93], [5.98, 6.74, 1.21], [6.92, 1.17, 6.62], [6.8, 10.64, 8.47], [1.32, 7.93, 2.64], [1.4, 9.01, 7.44], [4.1, 0.55, 11.17], [3.4, 9.04, 3.87], [4.5, 3.88, 7.8], [11.28, 1.68, 2.93], [8.29, 10.12, 6.63], [6.91, 6.4, 10.08], [0.1, 3.29, 0.61], [6.61, 6.44, 5.04], [7.86, 5.97, 2.93], [10.48, 9.12, 5.34], [1.75, 1.4, 9.48], [3.27, 0.01, 4.2], [9.47, 9.6, 2.92], [1.02, 0.78, 1.12], [10.26, 4.54, 2.58], [5.19, 2.07, 3.33], [0.53, 10.55, 9.82], [9.86, 1.8, 5.25], [5.87, 4.65, 3.35], [4.67, 1.78, 5.84], [1.73, 5.45, 3.52], [5.37, 9.09, 11.28], [0.0, 3.45, 4.63], [11.11, 6.53, 7.33], [4.72, 4.95, 10.82], [10.38, 7.2, 3.09], [9.45, 11.27, 9.34], [0.91, 7.81, 5.05], [2.56, 9.71, 0.69], [3.33, 7.03, 5.74], [1.51, 7.98, 10.12], [5.18, 10.11, 5.86], [4.18, 6.59, 3.04], [6.01, 8.65, 3.45], [6.82, 3.71, 8.74], [11.29, 0.65, 7.61], [4.82, 6.4, 8.17], [9.4, 2.28, 1.67], [2.42, 2.62, 3.63], [0.97, 0.7, 5.14], [3.64, 4.36, 5.04], [2.93, 0.08, 7.41], [10.73, 1.57, 10.69], [11.23, 4.82, 9.72], [9.15, 4.49, 4.89], [6.53, 3.55, 5.89], [4.94, 1.42, 8.66], [3.77, 4.2, 1.72], [3.01, 6.8, 0.56], [7.83, 2.7, 3.75], [8.16, 8.71, 9.73], [6.58, 11.49, 4.31], [11.26, 3.42, 7.39], [1.41, 5.11, 6.17], [0.24, 6.19, 0.6], [4.84, 10.77, 2.06], [10.19, 9.04, 8.0], [0.5, 10.37, 3.17], [11.07, 8.91, 0.64], [7.82, 9.89, 0.49], [2.07, 5.32, 8.52], [8.79, 7.67, 0.95]], "Ti": [[4.34, 5.74, 0.9], [0.42, 5.03, 7.91], [0.03, 0.6, 9.4], [1.8, 9.41, 9.18], [6.68, 10.91, 6.67], [5.85, 2.69, 7.59], [4.31, 3.65, 3.32], [9.37, 6.14, 2.05], [6.03, 6.81, 3.22]], "W": [[11.03, 4.79, 11.48], [9.46, 9.6, 1.17], [10.89, 1.44, 0.95], [1.72, 4.07, 4.64], [8.61, 9.97, 8.55]], "Zr": [[3.42, 5.42, 7.03], [7.05, 7.97, 11.39], [1.4, 8.01, 0.58], [1.44, 0.5, 3.15]]}}, "density": {"method": "The volume that VASP's r²SCAN+rVV10 gave after the learned potential's quench.", "known_error": "It was 4% from the measured density (root mean square) in 45 oxide glasses and dense films.", "g_per_cm3": 4.23}, "thermal_conductivity": {"method": "Calculated by the harmonic theory of Allen and Feldman, in r²SCAN+rVV10 without spin, by our plane-wave PAW DFT code. That relaxed the cell's atoms again at its volume, to 0.003 eV/Å, and found its force constants by perturbation theory, at 500 eV and Γ. They were interpolated to 4×4×4 wavevectors, with the long-ranged forces of the Born charges. A mode's diffusivity sums its couplings to the others by the heat flux, and we gave that sum's delta function a Gaussian's standard deviation of 1.1 meV, which is four spacings of the lower half of the modes. The modes have Bose–Einstein statistics, and the structure is frozen at every temperature. Anharmonicity, the long free paths of sound waves, any electrons' heat and a film's interfaces are left out.", "known_error": "It usually reads low, and it failed its check on films. For about 55 bulk oxide glasses at room temperature, it gave a median 0.8 of the measured value, and 0.65 to 1.1 for eight in ten. About a quarter of those were measured as diffusivities, which we multiplied by our own heat capacities. For 19 oxide and nitride films the median was 0.8 too, but that range was 0.5 to 1.6, and it predicted the changes between one laboratory's films no better than assuming none. In–Zn and In–Ga–Zn oxides read 0.45 to 0.75, and no oxide of Hf or Zr could be checked. Other temperatures are nearly unchecked, and the cold values can be much lower still, as Si₃N₄'s was at 100 K.", "at_300_k_w_per_m_k": 0.651, "along_x_y_and_z_at_300_k_w_per_m_k": [0.581, 0.729, 0.643], "by_temperature_w_per_m_k": {"100 K": 0.335, "150 K": 0.457, "200 K": 0.543, "250 K": 0.605, "300 K": 0.651, "400 K": 0.712, "500 K": 0.749, "600 K": 0.771}}, "dielectric_response": {"method": "Perturbation theory in r²SCAN+rVV10 by our DFT code, on a shifted 2×2×2 mesh, with the ions' part from the harmonic modes at Γ. One soft mode can dominate that part in a cell.", "known_error": "These weren't themselves checked against measurements. In 356 oxide cells both constants were a median 2% above those of a method in VASP, whose static constant erred by about 25% against measured oxides. That one was 1.6 to 1.8 times too high for five of nine films with much La or Zr, and only 0.4 to 0.6 of the four highest measured constants, those of Nb₂O₅, SrTa₂O₆, LaLuO₃ and a bismuth borate.", "electronic_dielectric_constant": 4.1, "static_dielectric_constant": 19.1, "mean_born_charges_e": {"Nb": 5.97, "O": -2.39, "Ti": 4.98, "W": 5.96, "Zr": 5.83}}, "run_times": ["r²SCAN+rVV10 relaxation, perturbation theory with a field and Allen–Feldman sums in our DFT code (101 atoms): 749 s on 16 vCPUs (AMD EPYC)."]}